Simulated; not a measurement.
{"formula": "CoMn2S4", "space_group": "Fd-3m", "property": "optical response and colour of a metal", "method": {"name": "r²SCAN", "program": "dft", "known_error": "In our tests on 21 metals, its reflectance near 633 nm missed the measured one by 4 percentage points in the median, but by 19 to 28 in copper, TiN and AuAl₂, and in an earlier test by 38 in VN."}, "notes": ["The spectrum is that of independent particles, without local fields or spin–orbit coupling. The free electrons' damping isn't calculated, but taken as 0.1 eV. The transitions between bands are smeared by 0.1 eV, and their lifetimes, which would smooth peaks and dips, are left out.", "A reflectance is a flat surface's at normal incidence, and the colour is that of its mirror reflection in daylight. They and ε are means over polarisations. The film is free-standing and has that mean ε, and the sunlight is AM1.5G. The sphere is far smaller than the wavelength, and a value for a range is a mean over photon energy. The dip is the lowest clear local minimum from 390 to 750 nm, and its place is only rough.", "These are the figures of the magnetic order that is given, and can change much with that order. The plasma energy and colour can be far off if the moments are false.", "The lowest plasmon is taken as the first energy at which ε₁ rises through zero with an ε₂ under 2, or under 5 if that zero is sharp. The strongest peak of energy loss can lie far higher. Over 8 eV ε₁ often grazes zero, so the plasmon can be many eV wide, and another zero could have counted. Its energy hasn't been tested against measurement.", "The remaining notes are on the crystal's structure and ground state.", "Without a U, r²SCAN can turn an insulating sulfide or selenide with moments into a metal, as r²SCAN did GaV₄S₈ in our tests, though most such metals had no gap in HSE06 either.", "r²SCAN can give a metal moments that are too large, or that the real one lacks, and can choose the wrong order."], "caution": "The crystal's structure or ground state is in some doubt; see the notes after the results.", "structure": {"origin_choice": 2, "cell": {"a": 9.902}, "sites": [["Co", "8a", 0.125, 0.125, 0.125], ["Mn", "16d", 0.5, 0.5, 0.5], ["S", "32e", 0.2545, 0.2545, 0.2545]], "relaxed_in": "r²SCAN", "starting_structure": "a calculated one, made by putting other elements into a structure from the Materials Project or the Crystallography Open Database and relaxing it with the learned potential PET-OMat"}, "values": {"unscreened_plasma_energy_of_free_electrons_eV": 2.16, "lowest_plasmon_eV": 20.62, "interband_onset_eV": null, "reflectance_percent": {"450 nm": 33, "550 nm": 33, "633 nm": 27, "650 nm": 26}, "permittivity_at_633_nm": {"ε1": 5.4, "ε2": 5.8}, "dip_in_reflectance": {"wavelength_nm": 650, "reflectance_percent": 26}, "interband_ε2": {"0.5 eV": 23, "0.75 eV": 15, "1 eV": 25, "1.25 eV": 10, "1.5 eV": 7.2, "2 eV": 6.0, "3 eV": 9.3, "5 eV": 6.0}, "colour_CIELAB": {"L*": 64, "a*": -6, "b*": -2, "C*": 6}, "sunlight_absorbed_by_an_opaque_piece_percent": 61, "daylight_through_a_10_nm_film_percent": 46, "absorption_of_a_small_sphere_in_water_um2_per_um3": {"400 to 700 nm": 15, "700 to 1350 nm": 11}, "mean_interband_ε2_from_800_to_2500_nm": 16}, "ground_state": {"method": "r²SCAN", "program": "dft", "energy_above_hull_meV_per_atom": 4, "magnetic_order": "ferrimagnetic"}, "notes_on_the_results": {"notes": ["The mean ε₁ first rises through zero at 0.71 eV, but with an ε₂ of 17 that is too damped to count as a plasmon. The lowest zero that is sharp, or has little loss, is the plasmon at 20.62 eV.", "Up to 8 eV, the mean ε₂ of the transitions between bands has local peaks of 26 at 1.0 eV, 9.7 at 2.5 eV and 7.2 at 4.8 eV. It is already over 1 at 0.3 eV, the lowest energy that is looked at, so no onset is given. A clear window, in which it stays under 1 just above the plasmon, is looked for only where the plasmon lies under 5 eV.", "Between 0.5 and 5 eV, a small sphere of it in water absorbs with its most prominent peak at 4.39 eV, where its cross-section for each volume is 54 μm² per μm³ and ε is 0.62 + 5.8i. By 5 eV that cross-section has risen further, to 66. The sphere's plasmon needs ε₁ near −3.5 and a small ε₂.", "The remaining notes are on the crystal's structure and ground state.", "Learned potentials relaxed some other structures of this formula and put them higher, and DFT didn't calculate them, so one may still be lower."]}, "run_times": {"this_property": ["r²SCAN single point with independent-particle optics (14 atoms, 7×7×7 k-mesh, 180 bands, k·p interpolation between the k-points, spin-polarised): 1.8 min on 4 vCPUs (AMD EPYC)."]}}